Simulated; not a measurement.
{"formula": "AlSe", "space_group": "R3m", "property": "Bader charges", "method": {"name": "r²SCAN+rVV10, with Bader's analysis of the density", "program": "our DFT code", "known_error": "In our tests on over 100 crystals, our DFT code's and VASP's mean charges of an element differed by 0.01 e in the median, and by about 0.3 e at most, in perchlorates, where our DFT code's match a calculation with all the electrons."}, "notes": ["A Bader charge is not an oxidation state: in a salt it's usually smaller, and in an alloy it also counts how the atoms share the space.", "Our own script averages the atoms' charges, and gives any maximum of the density on a bond between two like atoms of a non-metal or metalloid to those atoms.", "The remaining notes are on the crystal's structure and ground state.", "The gap in r²SCAN+rVV10 is typically 20 to 30% too narrow, by our tests."], "caution": "Some of these results are doubtful; see the notes after them.", "values": {"mean_charges_e": {"Al": null, "Se": -1.49}, "mean_basin_volumes_Å3": {"Al": 9.5, "Se": 37.2}, "electrons_outside_the_atoms_per_formula_unit": null}, "structure": {"cell": {"a": 3.747, "c": 24.663}, "sites": [["Al", "3a", 0, 0, 0], ["Al", "3a", 0, 0, 0.1045], ["Se", "3a", 0, 0, 0.2869], ["Se", "3a", 0, 0, 0.4843]], "relaxed_in": "r²SCAN+rVV10", "starting_structure": "a calculated one, made by putting other elements into a structure from the Materials Project or the Crystallography Open Database and relaxing it with the learned potential PET-OMat"}, "ground_state": {"method": "r²SCAN+rVV10", "program": "our DFT code", "energy_above_hull_meV_per_atom": 11, "magnetic_order": "none"}, "notes_on_the_results": {"notes": ["The density has maxima away from the nuclei, whose 0.37 electrons per formula unit belong to no atom.", "Some are so faint that a small change of the density could remove them. Al has +1.86 e with them and about +1.49 without, so its charge is not settled.", "The basins leave out 7% of the cell, where the density is under 0.001 electrons per bohr³ or belongs to no atom.", "The remaining notes are on the crystal's structure and ground state.", "Only estimates put some other structures of this formula higher, so one may still be lower. They rest on stored DFT results in our DFT code's r²SCAN, shifted by a fit to the scale of our DFT code's r²SCAN+rVV10. Only the shift depends on structures that a learned potential relaxed."]}, "run_times": {"this_property": ["Our DFT code, r²SCAN+rVV10 single point with Bader charges (4 atoms, 400 k-points): 11 s on 4 vCPUs (AMD EPYC)."]}}